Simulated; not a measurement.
{"formula": "Hf2ZrPd4P4", "space_group": "Pm", "property": "electric field gradients and quadrupole couplings", "method": {"name": "r²SCAN", "program": "dft", "known_error": "In our tests on 74 crystals, 83 quadrupole couplings of various elements lay typically 10% from the measured ones, and within 25% four times in five, though small ones can be far off."}, "notes": ["The gradients are for atoms at rest. Vzz is the tensor's principal value of largest size. A coupling is the size of eQVzz/h, for the isotope's tabulated quadrupole moment Q (Stone, IAEA, INDC(NDS)-0833, 2021). A site's number counts its element's sites in the structure's order.", "Spin–orbit coupling is left out, which can move the gradients at and beside Hf. In our tests it moved some heavy elements' by next to nothing, and Bi's in Bi₂Se₃ by over half.", "At Zr, P1, P2, P3 and P4, a coarser mesh of k-points may change the gradient by up to a quarter, or by 0.04 × 10²¹ V/m² where it is small."], "caution": "Some of these results are doubtful; see the notes after them.", "values": {"sites": {"Hf1": {"Vzz_1e21_V_per_m2": -7.22, "asymmetry": 0.1, "Vzz_axis": "at 15° to its shortest bond (to P)", "isotope": "177Hf", "quadrupole_coupling_size_MHz": 588, "highest_NQR_line_MHz": 126}, "Hf2": {"Vzz_1e21_V_per_m2": 11.5, "asymmetry": 0.67, "Vzz_axis": "at 56° to its shortest bond (to P)", "isotope": "177Hf", "quadrupole_coupling_size_MHz": 934, "highest_NQR_line_MHz": 190}, "Zr": {"Vzz_1e21_V_per_m2": -2.88, "asymmetry": 0.13, "isotope": "91Zr", "quadrupole_coupling_size_MHz": 12.2, "highest_NQR_line_MHz": 3.66}, "Pd1": {"Vzz_1e21_V_per_m2": null}, "Pd2": {"Vzz_1e21_V_per_m2": null}, "Pd3": {"Vzz_1e21_V_per_m2": null}, "Pd4": {"Vzz_1e21_V_per_m2": null}, "P1": {"Vzz_1e21_V_per_m2": -6.3, "asymmetry": 0.75}, "P2": {"Vzz_1e21_V_per_m2": 1.49, "asymmetry": 0.28}, "P3": {"Vzz_1e21_V_per_m2": 2.74, "asymmetry": 0.07}, "P4": {"Vzz_1e21_V_per_m2": 5.66, "asymmetry": 0.25}}}, "structure": {"cell": {"a": 6.494, "b": 3.787, "c": 7.46, "beta": 90.57}, "sites": [["Hf", "1a", 0, 0, 0], ["Hf", "1b", 0.4306, 0.5, 0.4841], ["Zr", "1a", 0.5025, 0, 0.8542], ["Pd", "1a", 0.1117, 0, 0.6059], ["Pd", "1a", 0.6121, 0, 0.2342], ["Pd", "1b", 0.3221, 0.5, 0.1126], ["Pd", "1b", 0.8197, 0.5, 0.7255], ["P", "1a", 0.2008, 0, 0.2967], ["P", "1a", 0.709, 0, 0.5457], ["P", "1b", 0.2115, 0.5, 0.7973], ["P", "1b", 0.7256, 0.5, 0.0451]], "relaxed_in": "r²SCAN", "starting_structure": "a calculated one from the Open Quantum Materials Database"}, "ground_state": {"method": "r²SCAN", "program": "dft", "energy_above_hull_meV_per_atom": 12, "magnetic_order": "none"}, "notes_on_the_results": {"notes": ["In 10²¹ V/m², Vzz comes out as −4.52 (asymmetry 0.22) at Pd1, −5.17 (asymmetry 0.13) at Pd2, +3.79 (asymmetry 0.25) at Pd3 and +2.21 (asymmetry 0.96) at Pd4. That isn't given as a value, since it's what is left of large parts that cancel, on which our codes have disagreed.", "Where the asymmetry is near 1, Vzz's sign and axis say little."]}, "run_times": {"this_property": ["r²SCAN single point with electric field gradients, 2 runs (11 atoms): 21 s (480 k-points) and 46 s (1,008 k-points) on 16 vCPUs (AMD EPYC)."]}}